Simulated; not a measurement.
{"step": "Al(hfac)(CH3)2* → Al(hfac)(CH3)* + CH3*", "abbreviations": {"hfac": "hexafluoroacetylacetonate, C5HO2F6"}, "face": "Rh(111)", "about": "Part of a network of reactions for the thermal atomic layer deposition of Rh on itself. The slab was cut from the crystal at rev-vdW-DF2's lattice (a = 3.811 Å), and is 6.6 Å thick, with its lowest 50% of atoms held. In rev-vdW-DF2's tests of this slab with Cl, CO and an adatom, a finer k-mesh than the energies' moved an energy of adsorption by up to 0.01 eV (0.6%), a wider cell (where the site was the same) by 0.04 eV (2.1%), and more held layers by 0.06 eV (3.0%), where the percentages are of those energies' mean size. The clean slab has no moment in rev-vdW-DF2, but r²SCAN+rVV10 has a magnetic state that is 3 meV an atom lower, which isn't used.", "method": "Plane-wave PAW DFT in our DFT code. rev-vdW-DF2 made the structures and vibrations, from starts that learned potentials proposed, and r²SCAN+rVV10, optB88-vdW and RPBE are single points on those structures. optB88-vdW is close kin to rev-vdW-DF2, so their agreement shows little, and RPBE has no dispersion, so it binds large fragments too weakly. A star marks what is adsorbed. Each fragment is alone in its cell on a clean face, where a film that grows is crowded and rough. Energies are electronic, with no zero-point energy unless they say so. The slab is Rh100, with its lowest 50 atoms held, in a cell of 1.57 nm² by 25 Å, with a dipole correction. Its k-mesh is 2×2 shifted for structures and 3×3 for energies, which are extrapolated from a Gaussian smearing of 0.2 eV. Each energy had a search for lower electronic states. rev-vdW-DF2's also tested for a magnet, and the other methods have spin only where it found one. Wavenumbers are with the slab held still, so by the reduced mass the stretch of a bond to one of its atoms is too low, by up to about half where that atom is much the lighter. Reactants and products are each at their lowest found, and apart, from runs that aren't among those timed here. Free molecules and solids were relaxed in rev-vdW-DF2 too, in cells and meshes of their own, and each method has one cutoff for them and the slab. Atoms count as bonded within 1.22 times the sum of their covalent radii plus 0.1 Å, and hollows of different stacking aren't told apart.", "search": "The learned potential PET-MAD began 18 scans and 40 guesses with the bonds half made, and refined the lowest, which it also tried at 24 other places. Another learned potential climbed from 32 copies of the lowest tops. A second search began from a low pose of Al(hfac)(CH3)2* that DFT had relaxed, and DFT also tried pulling that apart. DFT tried 2 of the lowest paths, and a lower one may exist. Moves between sites and conformers are taken to be faster than the step. One calculator jumped between all these structures, which is the likely cause of any warning on its trajectory's energy.", "known_errors": ["Against 15 barriers of small molecules on Ru, Rh, Ir and NiAl, derived from measurements (three are those of functionals that match molecular beams, one of them RPBE), the mean absolute error was 0.41 eV (46% of the mean size) in rev-vdW-DF2, 0.50 (55%) in r²SCAN+rVV10, 0.35 (39%) in optB88-vdW and 0.16 (18%) in RPBE. On average rev-vdW-DF2 put the 7 from the gas 0.56 eV (77%) too low, the 5 splittings on the surface 0.29 eV (31%) too low and the 3 recombinations 0.28 eV (22%) too high. In rev-vdW-DF2, 29 differences between them of over 0.2 eV (0.87 on average) were 58% off, and 86% had the right sign. So rev-vdW-DF2 missed our pass mark (0.2 eV and 25%, with differences under 50% off and 85% right in sign). RPBE met it. Trends between faces are barely tested. No measured case had a halogen, a precursor or a large ligand, or was on Mo or a silicide.", "In all 26 whole reactions that were checked against tabulated enthalpies (of metal halides, carbonyls and RuO₄), all four methods put the way from the gaseous precursor to the film too far uphill, by a mean 1.6 to 1.9 eV a molecule (47% to 57% of the mean size). Their spread doesn't show this error, and how it's shared among the steps is unknown.", "A random 162 steps were searched again on PET-MAD alone, about three times as hard and from another seed. In rev-vdW-DF2 its top was over 0.1 eV lower (about 14% of a typical barrier) in 24, and that much higher in 11. Only 10 of the lower ones were converged saddles that lead to the products, and those were at most 0.5 eV lower.", "As a test of the program alone, VASP made r²SCAN+rVV10 single points on the same structures for 1099 steps of smaller fragments without spin. Its barriers differed from our DFT code's by a mean 0.004 eV (0.6% of their mean size), and by at most 0.03."], "outcome": "The top is a saddle that was converged on DFT's forces, with a negative curvature along its mode. DFT relaxations from its two sides gave the structures before and after it. Those could stop at 0.05 eV/Å, so either may be a shelf and no true minimum. The Al–C distance is already 2.68 Å in the minimum before this saddle, as such a bond is stretched in the reactant too.", "top_above_the_reactants_eV": {"rev-vdW-DF2": 0.14, "r²SCAN+rVV10": 0.2, "optB88-vdW": 0.1, "RPBE": 0.06, "range": "0.14 eV, 112% of their mean size (0.10 eV without RPBE)"}, "top_above_the_free_molecule_eV": {"rev-vdW-DF2": -2.45, "r²SCAN+rVV10": -3.19, "optB88-vdW": -2.45, "RPBE": 0.35, "range": "3.54 eV, 168% of their mean size (0.74 eV without RPBE)", "signs": "differ, but only by RPBE's"}, "reaction_energy_eV": {"rev-vdW-DF2": -0.4, "r²SCAN+rVV10": -0.42, "optB88-vdW": -0.35, "RPBE": -0.41, "range": "0.07 eV, 18% of their mean size (0.07 eV without RPBE)", "signs": "agree"}, "rates": {"about": "By transition-state theory, at kT/h over the highest in free energy of the top and the two sides, with no tunnelling, diffusion or count of equivalent paths. Where two fragments meet, a constant is per site, and is to be multiplied by both coverages. The adsorbate's atoms vibrate harmonically on a rigid slab, with imaginary modes and those under 50 cm⁻¹ raised to that, which understates the entropy of what is loosely bound.", "°C": [200, 300, 400], "forward": {"rev-vdW-DF2_zero_point_change_to_the_top_eV": -0.02, "rev-vdW-DF2_prefactor_over_the_top_at_300_°C_per_s": "6.7e+12", "log10_rate_constant_per_s": {"rev-vdW-DF2": [11.5, 11.7, 11.9], "r²SCAN+rVV10": [10.8, 11.2, 11.5], "optB88-vdW": [11.9, 12.1, 12.3], "RPBE": [12.4, 12.5, 12.6], "range": [1.6, 1.3, 1.1], "range_without_RPBE": [1.1, 0.9, 0.8]}}, "backward": {"rev-vdW-DF2_zero_point_change_to_the_top_eV": 0.03, "rev-vdW-DF2_prefactor_over_the_top_at_300_°C_per_s": "3.8e+12", "log10_rate_constant_per_s": {"rev-vdW-DF2": [6.5, 7.6, 8.3], "r²SCAN+rVV10": [5.7, 6.9, 7.7], "optB88-vdW": [7.5, 8.4, 9.0], "RPBE": [7.3, 8.2, 8.9], "range": [1.8, 1.5, 1.3], "range_without_RPBE": [1.8, 1.5, 1.3]}}, "from_the_gas": {"about": "Of an ideal gas that is trapped at every collision, and then either leaves or takes this step, on 15 sites a nm².", "collisions_per_site_and_s_at_10_Pa": [5000.0, 4500.0, 4200.0], "log10_chance_per_collision": {"rev-vdW-DF2": [0.0, 0.0, 0.0], "r²SCAN+rVV10": [0.0, 0.0, 0.0], "optB88-vdW": [0.0, 0.0, 0.0], "RPBE": [-11.2, -10.6, -10.1], "range": [11.2, 10.6, 10.1], "range_without_RPBE": [0.0, 0.0, 0.0]}}}, "in_rev-vdW-DF2": {"apart": {"Al(hfac)(CH3)2*": "Al to 3 Rh; C to 2 Rh; H to 1 Rh; O to 1 Rh (×2); C to 1 Rh (×3)", "Al(hfac)(CH3)*": "Al to 3 Rh; O to 1 Rh (×2); C to 1 Rh (×3)", "CH3*": "C to 3 Rh"}, "along_the_path": {"before": {"eV_against_the_top_on_the_structures_mesh": -0.11, "parting_Al1–C6_Å": 2.68, "bonded": "Al to 3 Rh; C to 2 Rh; H to 1 Rh; O to 1 Rh (×2); C to 1 Rh (×3)"}, "top": {"eV_against_the_top_on_the_structures_mesh": 0.0, "parting_Al1–C6_Å": 3.05, "bonded": "Al to 2 Rh; C to 2 Rh; H to 1 Rh; C to 1 Rh (×3)"}, "after": {"eV_against_the_top_on_the_structures_mesh": -0.47, "parting_Al1–C6_Å": 3.91, "bonded": "Al to 3 Rh; C to 2 Rh; H to 1 Rh; O to 1 Rh (×2); C to 1 Rh (×3)"}}, "at_the_top": {"bonds_to_the_slab_Å": {"Al1–Rh(s)": [2.52, 2.89], "C6–Rh(s)": [2.16, 2.26], "H8–Rh(s)": [1.84], "C11–Rh(s)": [2.11], "C12–Rh(s)": [2.2], "C14–Rh(s)": [2.17]}, "own_bonds_Å": {"Al1–C2": 1.95, "C6–H8": 1.18, "Al1–O10": 1.83, "O10–C11": 1.37, "C11–C12": 1.48, "C12–C14": 1.44, "Al1–O15": 1.84, "C14–O15": 1.35, "C14–C16": 1.53, "C16–F17": 1.36, "C16–F18": 1.35, "C16–F19": 1.36, "C11–C20": 1.53, "C20–F21": 1.36, "C20–F22": 1.36, "C20–F23": 1.35}, "bader_charge_e": -0.27, "bader_charges_e": {"Al1": 2.28, "C2": -0.71, "C6": -0.27, "O10": -1.22, "C11": 0.53, "C12": -0.09, "C14": 0.57, "O15": -1.26, "C16": 1.74, "F17": -0.64, "F18": -0.61, "F19": -0.64, "C20": 1.73, "F21": -0.61, "F22": -0.64, "F23": -0.64}, "work_function_eV": {"clean": 5.42, "with_it": 5.39}, "d_band_centre_of_the_bonded_atoms_when_clean_eV": -1.77, "largest_move_of_a_slab_atom_Å": 0.23, "wavenumbers_cm-1": "43i 34 44 51 65 69 80 82 97 117 128 137 144 183 202 212 233 249 258 274 277 295 299 351 387 392 424 482 506 514 517 570 595 615 627 635 656 661 670 687 734 758 774 806 893 980 1009 1055 1067 1088 1090 1163 1171 1184 1219 1220 1259 1292 1383 1393 1405 1439 2206 2928 2935 3007 3010 3030 3049", "structure_Å": "Al1 0.00 0.00 2.33; C2 0.32 1.30 3.76; H3 -0.32 1.07 4.63; H4 0.12 2.34 3.45; H5 1.37 1.22 4.07; C6 -2.43 1.79 1.88; H7 -2.14 2.73 2.38; H8 -3.60 1.88 1.88; H9 -2.32 0.94 2.57; O10 1.37 -1.22 2.27; C11 1.31 -2.58 2.12; C12 -0.02 -3.23 2.15; H13 -0.01 -4.28 2.48; C14 -1.27 -2.53 2.33; O15 -1.38 -1.20 2.51; C16 -2.35 -3.26 3.13; F17 -2.32 -4.60 2.97; F18 -2.16 -3.01 4.45; F19 -3.60 -2.83 2.83; C20 2.32 -3.22 3.08; F21 1.97 -2.95 4.37; F22 2.37 -4.57 2.96; F23 3.57 -2.74 2.91; Rh(s) 0.32 -0.69 -0.07; Rh(s) -1.09 1.62 0.20; Rh(s) -3.76 1.63 0.05; Rh(s) 1.66 -3.04 0.09; Rh(s) -1.07 -3.07 0.23"}}, "notes": ["Whatever has over nine atoms other than H is in a wider cell than the rest. Each energy is taken against its own cell's clean slab.", "In RPBE the reactant lies above the free molecule at this structure, so that method's rates here mean little.", "No barrier was sought between the gas and its adsorbed state."], "doubts": ["Some of these results are doubtful; see the notes after them."], "notes_on_the_results": {"doubts": ["Al(hfac)(CH3)2* is 0.35 eV higher in rev-vdW-DF2 in the lowest pose found with no bond past the usual limit."]}, "run_times": ["a search for a fragment's poses with the learned potential PET-MAD (123 atoms): 1,845 s on 16 vCPUs (Intel Xeon).", "a search for a step's saddles with the learned potential PET-MAD, 2 runs (123 atoms): 1,757 to 2,527 s each on 16 vCPUs (AMD EPYC, Intel Xeon).", "rev-vdW-DF2 search for a saddle and its ends in our DFT code, with the learned potential PET-MAD choosing the steps, 5 runs (123 atoms): 876 to 6,125 s each on 16 vCPUs (AMD EPYC, Intel Xeon).", "rev-vdW-DF2 relaxation of a slab in our DFT code (100 atoms): 59 s on 16 vCPUs (AMD EPYC).", "rev-vdW-DF2 single point on a slab in our DFT code, with a search for lower electronic states, 3 runs (100 to 123 atoms): 37 to 2,653 s each on 16 vCPUs (AMD EPYC, Intel Xeon).", "r²SCAN+rVV10 single point on a slab in our DFT code, with a search for lower electronic states, 2 runs (100 to 123 atoms): 352 to 571 s each on 16 vCPUs (AMD EPYC, Intel Xeon).", "optB88-vdW single point on a slab in our DFT code, with a search for lower electronic states, 2 runs (100 to 123 atoms): 75 to 349 s each on 16 vCPUs (AMD EPYC, Intel Xeon).", "RPBE single point on a slab in our DFT code, with a search for lower electronic states, 2 runs (100 to 123 atoms): 57 to 131 s each on 16 vCPUs (AMD EPYC, Intel Xeon).", "searches for saddles and their ends with a learned potential, and not DFT (123 atoms): 20 s on one shared H100.", "rev-vdW-DF2 force constants of an adsorbate by finite differences in our DFT code, 4 runs (123 atoms): 1,148 to 2,170 s each on 16 vCPUs (AMD EPYC, Intel Xeon)."]}